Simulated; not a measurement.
{"film": "amorphous MgSiO₃", "guest": "Mg", "charge": "+2", "method": "Plane-wave PAW DFT in our DFT code, at Γ, in fixed periodic cells with one added atom of the guest. Many starts were proposed by a learned potential, and r²SCAN found every structure here, with a cutoff of 330 eV, coarse grids and a held total spin. Energies are single points at those structures, with a free spin and the program's search for lower electronic states, in r²SCAN, r²SCAN+rVV10 and PBEsol at 570 eV, and in HSE06 and DD-PBE0 at 510 eV. (The cutoffs are smooth, and the program's warnings quote their upper ends, 10% higher.) Another method may prefer another site, spin or path than r²SCAN's. DD-PBE0 is PBE0 with 1/ε∞ of exact exchange, here 0.4. A full shell with a wide gap was tested for a magnetic state only in r²SCAN. There is no spin–orbit coupling, and no thermal or zero-point term. A cell's highest filled and lowest empty Kohn–Sham levels are given where they lie at the guest, shifted for its images, which can put them outside the gap.", "cells": "The film is modelled by 5 periodic cells, with no surface, which were chosen from 8 for a low energy and a wide gap. They were quenched from the melt, with springs to keep hot anions from pairing: 5 by the learned potential NEP89, under 1 GPa, at a median of about 9 K/ps. The learned potential PET-MAD-S 1.6 then annealed each briefly and kept whichever of 210 or more local disturbances lowered it, and r²SCAN+rVV10 relaxed it to zero stress. This record uses 2 of them.", "check_against_measurements": "This film and charge haven't been checked. In the method's main check, which it missed, singly charged ions' barriers in SiO₂ and As₂Se₃ were about a quarter too low. Six looser comparisons were from 56% too low to 31% too high, and four disputed or doubtful measurements were missed by factors of 2 to 9.", "known_errors": "Cells' barriers scatter by a median 21% of their mean. A missed chain leaves a barrier too high, and a missed site too low. Searched twice as hard from another seed, 11 barriers under 2.8 eV moved by a mean of 7% (37% at worst). Higher ones are usually too high: 11 moved by a mean of 12% (39% at worst), mostly downwards. The RPA, at r²SCAN's structures, differed from 113 full shells' barriers by a mean of 4%, and VASP's r²SCAN from 14 barriers by 1%. In cells four times as large, 9 barriers at charge +1 moved by a mean of 1.4%, and 3 other saddles weren't found again. Real films have rarer and deeper traps, and other defects, than a few small cells do.", "film_alone": {"atoms_in_a_cell": {"Mg": 22, "O": 66, "Si": 22}, "density_g_per_cm3": 2.81, "r²SCAN_permittivity_at_Γ_as_a_median_of_three_cells": {"static": 7.14, "optical": 2.53}, "gap_at_Γ_eV": {"r²SCAN": 4.49, "r²SCAN+rVV10": 4.39, "PBEsol": 3.8, "HSE06": 5.57, "DD-PBE0": 7.84}}, "definitions": "A cell's barrier is the highest top on the lowest chain of hops found that takes the guest from its lowest site to a site at least 10 Å away, and counts from the lowest site. The search, in r²SCAN, pulled the guest from the low sites in many directions, ran elastic bands between some of them, converged the saddles that mattered, and relaxed to both sides of each. The other methods were run only at the first site and r²SCAN's one or two highest tops, so they can miss their own highest. It's that atom's own barrier, with no field and no other defect. The charge is the whole cell's, and the barrier has no correction for its images. The film's strain energy is that of its atoms as they stand, with the guest taken away, over the untouched film. Its lasting change compares the last site with the first, each emptied and relaxed. Two of the film's atoms count as bonded up to 0.33 Å over their covalent radii's sum, unless both are Si, Ge, B or P and they share two or more N, O or C neighbours. A bond is listed as broken or made only if their distance also changes by over 0.5 Å, and a metal's contacts with metals, Si or Ge aren't listed.", "this_charge's_mean_energy_over_the_stablest_at_mid-gap_eV": {"r²SCAN": 0.0, "HSE06": 0.0}, "methods_spread_percent_of_r²SCAN's": 7, "methods_agree_on_the_cells'_order": true, "by_cell": {"cell 1": {"search": "196 pulls and 12 bands met 69 sites and 11 converged saddles, in 6,778 force calls, of which the last 3,917 gained little or nothing.", "r²SCAN": {"lowest_site": {"film's_bonds_changed": {"broken": {"Mg–O": 7}, "made": {"Mg–O": 7}}, "neighbours_Å": "O 1.94, O 1.97, O 2.04, O 2.08, O 2.12", "guest's_Bader_charge_e": 1.76, "cell's_moment_μB": 0, "film's_strain_energy_eV": 3.26, "atoms_within_3.6_Å_of_the_guest_xyz": "O 0.50 0.21 -1.86; O 1.30 -0.66 1.32; O 0.91 1.81 0.30; O -2.03 -0.02 -0.45; O -0.79 -1.89 0.52; Si -0.32 2.51 1.06; Si -2.25 -1.60 -0.22; O -0.79 1.50 2.24; Mg -0.37 2.05 -2.03; Mg -0.26 -0.53 2.92; O -1.40 2.67 -0.23; Si 1.52 -0.82 -2.54; Mg 2.23 -2.31 0.43; Si 2.65 0.03 1.94; O 2.10 -2.00 -1.61; Mg -3.18 1.50 -0.33; O -2.03 -2.42 -1.63; Si -0.46 -3.26 1.34"}, "highest_top": {"distance_from_the_lowest_site_Å": 3.1, "film's_bonds_changed_since_then": {"broken": {"Mg–O": 5}, "made": {"Mg–O": 4}}, "neighbours_Å": "O 1.98, O 2.10, O 2.17, O 2.19, O 2.50", "guest's_Bader_charge_e": 1.77, "cell's_moment_μB": 0, "film's_strain_energy_eV": 3.3, "atoms_within_3.6_Å_of_the_guest_xyz": "O 1.71 0.37 -0.93; O -1.97 0.47 -0.56; O 0.63 -0.82 1.91; O -1.08 0.99 1.64; O 0.29 2.43 -0.50; Si -0.80 -0.33 2.54; Si 1.31 1.83 -1.54; O -0.52 -2.67 -0.24; Si -2.46 1.39 0.83; Mg 2.08 0.64 2.09; O 1.93 -2.49 -1.20; O -1.98 -1.36 2.38; Si -2.72 0.62 -2.01; Mg 3.29 -0.88 -0.78; O 0.66 1.73 -3.01; O 1.05 2.24 2.60; Si 0.93 -3.47 -0.26"}, "hops": [{"top_eV": 2.28, "neighbours_at_the_top_Å": "O 1.98, O 2.10, O 2.17, O 2.19, O 2.50", "next_site_eV": 1.19, "neighbours_there_Å": "O 1.99, O 2.00, O 2.09, O 2.30", "guest_moves_Å": 3.8, "film's_largest_move_Å": 2.7, "lesser_sites_passed": 2}, {"top_eV": 1.74, "neighbours_at_the_top_Å": "O 1.89, O 1.94, O 2.13", "next_site_eV": 1.14, "neighbours_there_Å": "O 1.93, O 2.05, O 2.15, O 2.26, O 2.31", "guest_moves_Å": 2.3, "film's_largest_move_Å": 0.6, "lesser_sites_passed": 1}, {"top_eV": 1.71, "neighbours_at_the_top_Å": "O 1.89, O 2.06, O 2.08, O 2.39, O 2.63", "next_site_eV": 0.58, "neighbours_there_Å": "O 1.95, O 2.00, O 2.08, O 2.29, O 2.30", "guest_moves_Å": 2.0, "film's_largest_move_Å": 1.1}, {"top_eV": 2.04, "neighbours_at_the_top_Å": "O 2.02, O 2.08, O 2.18, O 2.23, O 2.53, O 2.64", "next_site_eV": 0.91, "neighbours_there_Å": "O 1.92, O 1.95, O 2.05, O 2.13", "guest_moves_Å": 2.0, "film's_largest_move_Å": 1.4, "lesser_sites_passed": 2}, {"top_eV": 1.6, "neighbours_at_the_top_Å": "O 1.97, O 1.97, O 2.06, O 2.16, O 2.32", "next_site_eV": 0.0, "neighbours_there_Å": "O 1.94, O 2.02, O 2.06, O 2.09, O 2.32", "guest_moves_Å": 4.1, "film's_largest_move_Å": 2.7, "lesser_sites_passed": 1}], "film's_bonds_changed_at_the_end": {"broken": {"Mg–O": 4}, "made": {"Mg–O": 4}}, "lasting_change_in_the_film_eV": 0.2}}, "cell 2": {"search": "12 paths that a learned potential proposed, 831 pulls and 19 bands met 257 sites and 116 converged saddles, in 29,023 force calls, of which the last 9,181 gained little or nothing. It had gone on from a lower site that was found after it first ended.", "r²SCAN": {"lowest_site": {"film's_bonds_changed": {"broken": {"Mg–O": 18}, "made": {"Mg–O": 15}}, "neighbours_Å": "O 2.02, O 2.02, O 2.03, O 2.13, O 2.17", "guest's_Bader_charge_e": 1.76, "cell's_moment_μB": 0, "film's_strain_energy_eV": 2.51, "atoms_within_3.6_Å_of_the_guest_xyz": "O 0.63 1.76 -0.75; O -0.41 -0.86 -1.79; O 1.60 -0.91 0.87; O -0.73 -1.86 0.76; O 0.11 1.33 1.71; Si 0.77 -2.19 1.38; Mg 2.13 0.71 1.86; Mg -0.18 -2.77 -1.23; Si 0.16 -0.01 -3.04; Mg -0.45 3.03 0.47; O -2.08 0.22 2.30; Si 1.73 1.90 -1.91; O 1.74 0.44 -2.68; Si -0.82 1.07 3.00; O -2.42 2.38 0.63; Si -3.14 1.11 1.32"}, "highest_top": {"distance_from_the_lowest_site_Å": 9.5, "film's_bonds_changed_since_then": {"broken": {"Mg–O": 9}, "made": {"Mg–O": 7}}, "neighbours_Å": "O 2.00, O 2.06, O 2.08, O 2.30, O 2.37, O 2.60", "guest's_Bader_charge_e": 1.77, "cell's_moment_μB": 0, "film's_strain_energy_eV": 4.24, "atoms_within_3.6_Å_of_the_guest_xyz": "O 1.79 0.58 0.68; O -2.03 -0.12 -0.37; O 0.56 -0.11 -2.01; O -0.96 0.66 1.99; O 0.50 -2.24 -0.59; O -0.07 2.56 0.42; Si 1.37 -1.45 -1.68; Mg -2.13 1.62 0.66; Mg 0.85 1.76 2.07; Si 2.94 0.51 -0.43; Si -2.92 -1.24 0.42; O 2.89 -1.00 -1.11; Mg -2.32 -0.15 -2.51; O -2.46 -1.43 1.98; Si -1.81 -0.32 2.97"}, "hops": [{"top_eV": 0.36, "neighbours_at_the_top_Å": "O 1.98, O 2.00, O 2.08, O 2.16, O 2.17", "next_site_eV": 0.11, "neighbours_there_Å": "O 1.99, O 2.00, O 2.06, O 2.20, O 2.22", "guest_moves_Å": 0.1, "film's_largest_move_Å": 1.8}, {"top_eV": 1.2, "neighbours_at_the_top_Å": "O 1.88, O 1.97, O 2.02", "next_site_eV": 0.74, "neighbours_there_Å": "O 1.95, O 2.07, O 2.07, O 2.10", "guest_moves_Å": 2.4, "film's_largest_move_Å": 0.9}, {"top_eV": 1.58, "neighbours_at_the_top_Å": "O 1.98, O 2.01, O 2.14, O 2.57, O 2.62, O 2.65", "next_site_eV": 1.31, "neighbours_there_Å": "O 2.03, O 2.09, O 2.10, O 2.18, O 2.30", "guest_moves_Å": 3.4, "film's_largest_move_Å": 1.1, "lesser_sites_passed": 2}, {"top_eV": 2.02, "neighbours_at_the_top_Å": "O 1.88, O 1.98, O 2.08, O 2.18", "next_site_eV": 1.68, "neighbours_there_Å": "O 1.84, O 1.99, O 2.05, O 2.08, O 2.32", "guest_moves_Å": 1.6, "film's_largest_move_Å": 0.9}, {"top_eV": 2.6, "neighbours_at_the_top_Å": "O 1.84, O 1.93, O 1.95, O 2.02", "next_site_eV": 1.78, "neighbours_there_Å": "O 1.97, O 2.02, O 2.06, O 2.09, O 2.53, O 2.63, Mg 3.29", "guest_moves_Å": 2.2, "film's_largest_move_Å": 2.1, "lesser_sites_passed": 3}, {"neighbours_at_the_top_Å": "O 2.00, O 2.06, O 2.08, O 2.30, O 2.37, O 2.60", "next_site_eV": 0.3, "neighbours_there_Å": "O 2.00, O 2.04, O 2.09, O 2.14, O 2.16", "guest_moves_Å": 3.9, "film's_largest_move_Å": 2.0}], "film's_bonds_changed_at_the_end": {"broken": {"Mg–O": 7}, "made": {"Mg–O": 4}}, "lasting_change_in_the_film_eV": 0.13}}}, "doubts": ["Some of these results are doubtful; see the notes after them."], "notes_on_the_results": {"doubts": ["In cell 2 the guest leaves the film damaged, so a lower way probably exists, which may be a collective one."]}, "run_times": ["further relaxations at one charge, in r²SCAN at the searches' cutoff, in our DFT code, 2 runs (111 atoms): 1,250 to 1,524 s each on 8 vCPUs (Intel Xeon).", "a stretch of the search for hops, in r²SCAN at the searches' cutoff, in our DFT code, 2 runs (111 atoms): 6,574 to 7,004 s each on 16 vCPUs (AMD EPYC).", "bands that could complete a lower chain, in r²SCAN at the searches' cutoff, in our DFT code, 3 runs (111 atoms): 23 to 64 s each on one H100.", "single points in r²SCAN, with the search for lower states, in our DFT code, 9 runs (110 to 111 atoms): 93 to 315 s each on 8 vCPUs (AMD EPYC, AMD EPYC 9755, Intel Xeon).", "single points in r²SCAN, then r²SCAN+rVV10, then PBEsol, with the search for lower states, in our DFT code, 4 runs (111 atoms): 78 to 128 s each on 8 vCPUs (AMD EPYC, AMD EPYC 9755).", "single points in HSE06, then DD-PBE0, with the search for lower states, in our DFT code, 4 runs (111 atoms): 16 to 43 s each on one H100.", "relaxations of the film with the guest taken out, in r²SCAN at the searches' cutoff, in our DFT code, 3 runs (110 atoms): 160 to 2,043 s each on 4 vCPUs (AMD EPYC, AMD EPYC 9755, Intel Xeon).", "a stretch of the search for hops, in r²SCAN at the searches' cutoff, in our DFT code, 4 runs (111 atoms): 289 to 801 s each on one H100.", "searches for saddles and their ends with a learned potential, and not DFT, 2 runs (111 atoms): 494 to 615 s each on one shared H100.", "saddles from proposed paths, in r²SCAN at the searches' cutoff, in our DFT code (111 atoms): 183 s on one H100."]}